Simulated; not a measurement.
{"formula": "CsGaI4", "space_group": "I-4", "property": "relaxed structure and formation energy", "method": {"name": "r²SCAN+rVV10", "program": "our DFT code"}, "notes": ["The values with spin–orbit coupling rest on a further run, with no atom moved. All the others leave it out. In our tests on six compounds, our DFT code and VASP differed by 0.01 eV per atom on average in the coupling's effect on the formation energy.", "The hull is built from a list of measured and predicted phases of these elements, in the same method. Most of those were relaxed by a learned potential and then loosely by DFT, which in a few left the potential's cell as it was.", "The formation energy is relative to bcc Cs, α-Ga and solid I₂.", "The gap of a halide in r²SCAN+rVV10 is typically 25 to 35% too narrow, by our tests.", "With spin–orbit coupling a gap in r²SCAN+rVV10 is usually too narrow, so it needn't be nearer the real one than the gap without."], "values": {"formation_energy_eV_per_atom": -1.04, "energy_above_hull_meV_per_atom": 0, "cohesive_energy_eV_per_atom": 2.64, "band_gap_eV": 2.97, "gap_is_direct": false, "least_direct_gap_eV": 3.28, "density_g_per_cm3": 4.55, "volume_Å3_per_atom": 43.19, "magnetic_order": "none", "formation_energy_with_spin_orbit_eV_per_atom": -1.027, "band_gap_with_spin_orbit_eV": 2.74, "least_direct_gap_with_spin_orbit_eV": 3.1, "dimensions_of_bonding": 3, "is_polar": false, "nearest_neighbours_Å": {"Ga–I": 2.56, "Cs–I": 4.01}, "neighbours": {"Cs": "12 I (4 at 4.01, 4 at 4.17 and 4 at 4.32 Å) [CsI₁₂ cuboctahedron]", "Ga": "4 I at 2.56 Å [GaI₄ tetrahedron]", "I": "1 Ga at 2.56 Å and 3 Cs (1 at 4.01, 1 at 4.17 and 1 at 4.32 Å)"}, "lowest_mixture_of_other_formulas": [{"formula": "GaI3", "space_group": "P2_1/c", "share_of_atoms": 0.667, "formation_energy_eV_per_atom": -0.543, "structure_is_from": "the Materials Project"}, {"formula": "CsI", "space_group": "Pm-3m", "share_of_atoms": 0.333, "formation_energy_eV_per_atom": -1.802, "structure_is_from": "the Materials Project"}], "energy_above_that_mixture_meV_per_atom": -77}, "structure": {"cell": {"a": 9.185, "c": 6.143}, "sites": [["Cs", "2a", 0, 0, 0], ["Ga", "2c", 0, 0.5, 0.25], ["I", "8g", 0.1125, 0.2984, 0.4839]], "relaxed_in": "r²SCAN+rVV10", "before_relaxation": {"source": "a calculated one from the Alexandria database", "space_group": "I-4", "cell": {"a": 9.352, "c": 7.058}, "sites": [["Cs", "2a", 0, 0, 0], ["Ga", "2c", 0, 0.5, 0.25], ["I", "8g", 0.1174, 0.3018, 0.4543]]}}, "notes_on_the_results": {"notes": ["DFT reaches this structure both by itself and after a learned potential has taken the relaxation's first steps. No distortion of lower symmetry was looked for, except any that an order of spins or orbitals brings, so the crystal may be unstable against one.", "Another structure of this formula, one built by analogy with a form of CsInI₄, in space group P2_1/c, lies 4 meV per atom below the crystal, which counts as a tie, and has nearly the same volume.", "No moments survive from a start with parallel spins.", "The band gap is indirect, from a point near k = (0.04, 0.54, 0.38) to the zone-boundary point k = (1, 0, 0). The least direct gap lies at the zone-boundary point k = (1, 0, 0). Here k is in the reciprocal axes of the conventional cell."], "on_the_method": {"known_error": "On compounds with a large volume per atom in our tests, it missed measured formation enthalpies by 0.06 eV per atom and volumes by 1.7% on average. Its competing phases and elements may have used any of our builds. Put on one zero, their energies agreed within 0.13 meV per atom in nine of ten, but about one magnetic run in fifty ended in another state."}}, "run_times": {"relaxation_and_ground_state": ["The learned potential PET-MAD, first guess at the structure, which DFT may not use (6 atoms): 13 s on 4 vCPUs (AMD EPYC).", "Our DFT code, r²SCAN+rVV10 single point, 3 runs (6 atoms, 32 k-points): from 8 s to 33 s (spin-polarised) on 4 vCPUs (Intel Xeon), summing to 72 s.", "Our DFT code, r²SCAN+rVV10 relaxation, 3 runs (6 atoms): from 17 s (3×3×3 k-mesh, 5 steps) to 38 s (32 k-points, 7 steps) on 4 vCPUs (Intel Xeon), summing to 74 s.", "Our DFT code, r²SCAN+rVV10 relaxation (6 atoms, 160 k-points, 2 steps): 11 s on 16 vCPUs (Intel Xeon).", "Our DFT code, r²SCAN+rVV10 single point with band energies, 2 runs (6 atoms, 32 k-points): 14 s (bands at 29 k-points) and 34 s (bands at 43 k-points) on 4 vCPUs (Intel Xeon).", "Our DFT code, r²SCAN+rVV10+SOC single point with band energies, 2 runs (6 atoms, 32 k-points): 5 s (bands at 10 k-points) and 12 s (with a search for the band edges over many further k-points) on 16 vCPUs.", "Together these used 21 vCPU-minutes."]}}